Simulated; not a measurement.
{"material": "CaZr₀.₂₅Ti₀.₇₅O₃/KSbO₃ on SrTiO₃(001)", "family": "junctions of perovskite oxides", "design": {"substrate": "SrTiO3", "face": "001", "first": "CaZr0.25Ti0.75O3", "second": "KSbO3"}, "junction": "CaZr₀.₂₅Ti₀.₇₅O₃/KSbO₃ on SrTiO₃(001)", "structure": "perovskite", "substrate": "SrTiO₃", "face": "(001)", "method": {"program": "dft", "version": "0.2.0 for most permittivities and relaxations of superlattices", "settings": "PAW at 520 eV. Each layer is relaxed in r²SCAN as a strained bulk crystal. Its band edges are those of a dielectric-dependent hybrid, which is PBE0 with its share of exact exchange set once to the inverse of the layer's electronic permittivity in r²SCAN. r²SCAN adds the shifts from a finer k-mesh and from spin–orbit coupling. The potentials at the atoms of an r²SCAN superlattice line up the two layers, whose middles are held while the interfaces relax, and the barriers are the mean of its two interfaces'."}, "check_against_measurements": {"summary": "The barrier for holes was compared with five measured junctions (Schafranek et al., 2011; Treske et al., 2015; Baniecki et al., 2017; Kim et al., 2019; Hoffmann et al., 2026), which are too few for a verdict. Two of the five are photoemission values that their authors think 0.3 and 0.4 eV too small, and two more junctions were left out since laboratories disagree. Its mean error was 0.58 eV in a value, more than the measured values' mean size of 0.34 eV, and 0.43 eV in a change between two junctions, which beats predicting no change (0.73 eV) only through one of the five. Two barriers calculated as 1.1 eV were measured as 0.16 and 0.30 eV, and one calculated as −0.54 eV as 0.15 eV. HSE06, which hadn't been chosen beforehand, did better on the same five, with 0.37 eV in a value and 0.16 eV in a change. The barrier for electrons did worse than predicting no change, with a mean error of 1.2 eV on six junctions, whose values were derived from valence offsets and gaps, or from tunnelling fits that their authors call underestimates (Kim et al., 2017 and 2019; Cho et al., 2021). Alloys and the gaps are unchecked.", "properties": {"barrier for holes": {"bar": "missed, with too few cases, an error in a change of 0.43 eV, against a bar of 0.35 and 0.73 for predicting no change, and an error in a value of 0.58 eV, against a bar of 0.17", "least_change_taken_as_resolved": "0.75 eV"}}, "failed": {"barrier for electrons": "an error in a change of 0.83 eV, against a bar of 0.13 and 0.27 for predicting no change"}}, "warnings": "An alloy is one small ordered cell, the interfaces are undoped, and the atoms don't vibrate. Whether a layer could be grown, or would relax its strain, separate or take another structure, is untested. Each bulk layer keeps a centre of inversion, so a ferroelectric is calculated unpolarised. The superlattice's free planes can polarise. In five junctions with a titanate, barring their moves in the plane changed the r²SCAN line-up by up to 0.05 eV. Relaxed in the DFT code's r²SCAN, eleven alloys' lattice constants lay from 0.1% below to 0.8% above the interpolated ones, so an alloy's strains can be out by that much. Two B cations in equal amounts are in rock-salt order, whose gap may be far from a random alloy's. The layers share an AO plane at one interface and a BO₂ plane at the other, and the barriers are the mean of the two. Those planes leave no charge even where the cations' valences differ, so any electron gas is left out.", "definitions": "The barrier for electrons is the second layer's conduction edge less the first's, and that for holes is the first's valence edge less the second's. Of the four methods, the last is the result, and the only one that the check against measurements speaks of. The substrate only sets the lattice in the plane. Strain is positive under tension, against a lattice that in an alloy is interpolated linearly between calculated ones.", "barriers_from_the_first_layer_into_the_second_eV": {"r²SCAN": {"electrons": -2.586, "holes": 0.124}, "HSE06": {"electrons": -3.152, "holes": 0.316}, "dielectric-dependent hybrid": {"electrons": -3.069, "holes": 0.441}, "that hybrid with spin–orbit coupling": {"electrons": -3.064, "holes": 0.441}}, "calculated_alignment": "staggered (type II)", "layers": [{"material": "CaZr₀.₂₅Ti₀.₇₅O₃", "is_an_ordered_model_of_an_alloy": true, "strains_along_the_cell_vectors_in_the_plane_percent": [1.01, 1.01], "principal_strains_in_the_plane_percent": [1.01, 1.01], "strain_along_the_growth_percent": -0.52, "mean_bonds_A": {"Zr–O": 2.077, "Ti–O": 1.976}, "mean_B_O_B_angles_degrees": {"in the plane": 152.8, "across the plane": 151.3}, "electronic_permittivity_r2scan": 5.24, "share_of_exact_exchange": 0.191, "orbitals_of_the_edges_r2scan": {"valence": {"O 2p": 0.992}, "conduction": {"O 2p": 0.016, "Zr 4d": 0.01, "Ti 3d": 0.973}}, "gap_eV": {"r²SCAN": 2.755, "HSE06": 3.883, "dielectric-dependent hybrid": 4.065, "that hybrid with spin–orbit coupling": 4.059}, "structure_before_relaxing_A": {"symbols": ["O", "O", "O", "O", "O", "O", "O", "O", "O", "O", "O", "O", "Zr", "Ti", "Ti", "Ti", "Ca", "Ca", "Ca", "Ca"], "cell": [[5.524, 0.0, 0.0], [0.0, 5.524, 0.0], [0.0, 0.0, 7.687705]], "positions": [[1.2429, 1.5191, -0.192201], [4.0049, 1.2429, 0.192201], [1.5191, 4.2811, -0.192201], [4.2811, 4.0049, 0.192201], [0.276188, 0.0, 1.921926], [2.485812, 2.762, 1.921926], [1.2429, 1.5191, 4.036054], [4.0049, 1.2429, 3.651652], [1.5191, 4.2811, 4.036054], [4.2811, 4.0049, 3.651652], [-0.276188, 0.0, 5.765779], [3.038188, 2.762, 5.765779], [0.0, 0.0, 0.0], [2.762, 2.762, 0.0], [0.0, 0.0, 3.843853], [2.762, 2.762, 3.843853], [2.762, 0.0, 1.921926], [0.0, 2.762, 1.921926], [2.762, 0.0, 5.765779], [0.0, 2.762, 5.765779]]}, "structure_after_relaxing_A": {"symbols": ["O", "O", "O", "O", "O", "O", "O", "O", "O", "O", "O", "O", "Zr", "Ti", "Ti", "Ti", "Ca", "Ca", "Ca", "Ca"], "cell": [[5.524, 0.0, 0.0], [0.0, 5.524, 0.0], [-0.015183, 0.038032, 7.693421]], "positions": [[1.14728, 1.728512, 7.330472], [3.820192, 1.152246, 0.346403], [1.688625, 4.409786, 7.347018], [4.361537, 3.83352, 0.362949], [0.482827, 0.153658, 1.998837], [2.29959, 2.892569, 1.941216], [1.188483, 1.590489, 4.184029], [3.951943, 1.215541, 3.522844], [1.556874, 4.346491, 4.170577], [4.320334, 3.971543, 3.509392], [5.025989, -0.115626, 5.694584], [3.209227, 2.669463, 5.752204], [0.0, 0.0, -0.0], [2.762, 2.762, -0.0], [-0.007592, 0.019016, 3.84671], [2.754408, 2.781016, 3.84671], [2.800837, -0.233969, 1.978581], [-0.046539, 2.561478, 1.996367], [2.707979, 0.272001, 5.714839], [0.031356, 3.000554, 5.697054]]}}, {"material": "KSbO₃", "is_an_ordered_model_of_an_alloy": false, "strains_along_the_cell_vectors_in_the_plane_percent": [-1.46, -1.46], "principal_strains_in_the_plane_percent": [-1.46, -1.46], "strain_along_the_growth_percent": 0.57, "mean_bonds_A": {"Sb–O": 1.968}, "mean_B_O_B_angles_degrees": {"in the plane": 174.0, "across the plane": 179.7}, "electronic_permittivity_r2scan": 4.64, "share_of_exact_exchange": 0.216, "orbitals_of_the_edges_r2scan": {"valence": {"O 2p": 1.0}, "conduction": {"O 2s": 0.139, "O 2p": 0.501, "Sb 5s": 0.352, "K 4s": 0.006}}, "gap_eV": {"r²SCAN": 0.292, "HSE06": 1.047, "dielectric-dependent hybrid": 1.437, "that hybrid with spin–orbit coupling": 1.436}, "structure_before_relaxing_A": {"symbols": ["O", "O", "O", "O", "O", "O", "O", "O", "O", "O", "O", "O", "Sb", "Sb", "Sb", "Sb", "K", "K", "K", "K"], "cell": [[5.524, 0.0, 0.0], [0.0, 5.524, 0.0], [0.0, 0.0, 7.999412]], "positions": [[1.2429, 1.5191, -0.199962], [4.0049, 1.2429, 0.199962], [1.5191, 4.2811, -0.199962], [4.2811, 4.0049, 0.199962], [0.276232, 0.0, 1.999853], [2.485768, 2.762, 1.999853], [1.5191, 1.2429, 4.199668], [4.2811, 1.5191, 3.799744], [1.2429, 4.0049, 4.199668], [4.0049, 4.2811, 3.799744], [-0.276232, 0.0, 5.999559], [3.038232, 2.762, 5.999559], [0.0, 0.0, 0.0], [2.762, 2.762, 0.0], [0.0, 0.0, 3.999706], [2.762, 2.762, 3.999706], [2.762, 0.0, 1.999853], [0.0, 2.762, 1.999853], [2.762, 0.0, 5.999559], [0.0, 2.762, 5.999559]]}, "structure_after_relaxing_A": {"symbols": ["O", "O", "O", "O", "O", "O", "O", "O", "O", "O", "O", "O", "Sb", "Sb", "Sb", "Sb", "K", "K", "K", "K"], "cell": [[5.524, 0.0, 0.0], [0.0, 5.524, 0.0], [0.0, -0.00082, 7.974141]], "positions": [[1.308418, 1.452748, 7.970635], [4.070418, 1.308431, 0.003506], [1.453582, 4.214748, 7.970635], [4.215582, 4.070431, 0.003506], [0.004821, -0.000205, 1.993535], [2.757179, 2.761795, 1.993535], [1.453582, 1.308021, 3.990576], [4.215582, 1.453158, 3.983565], [1.308418, 4.070021, 3.990576], [4.070418, 4.215158, 3.983565], [5.519179, -0.000615, 5.980606], [2.766821, 2.761385, 5.980606], [0.0, 0.0, -0.0], [2.762, 2.762, -0.0], [0.0, -0.00041, 3.987071], [2.762, 2.76159, 3.987071], [2.76215, -0.000205, 1.993535], [-0.00015, 2.761795, 1.993535], [2.76185, -0.000615, 5.980606], [0.00015, 2.761385, 5.980606]]}}], "superlattice": {"thicknesses_A": {"CaZr₀.₂₅Ti₀.₇₅O₃": 21.2, "KSbO₃": 25.9}, "atoms_held": [1, 3, 6, 8, 11, 14, 17, 20, 23, 26, 29, 31, 34, 36, 39, 42, 45, 48, 51, 53, 56, 59, 63, 66, 70, 73, 76, 79, 82, 85, 89, 92, 95, 98, 102, 105, 108, 111, 115, 118], "structure_before_relaxing_A": {"symbols": ["O", "O", "O", "O", "O", "O", "O", "O", "O", "O", "O", "O", "O", "O", "O", "O", "O", "O", "O", "O", "O", "O", "O", "O", "O", "O", "O", "O", "O", "O", "O", "O", "O", "Zr", "Zr", "Zr", "Ti", "Ti", "Ti", "Ti", "Ti", "Ti", "Ti", "Ti", "Ca", "Ca", "Ca", "Ca", "Ca", "Ca", "Ca", "Ca", "Ca", "Ca", "Ca", "O", "O", "O", "O", "O", "O", "O", "O", "O", "O", "O", "O", "O", "O", "O", "O", "O", "O", "O", "O", "O", "O", "O", "O", "O", "O", "O", "O", "O", "O", "O", "O", "O", "O", "O", "O", "O", "O", "O", "Sb", "Sb", "Sb", "Sb", "Sb", "Sb", "Sb", "Sb", "Sb", "Sb", "Sb", "Sb", "Sb", "K", "K", "K", "K", "K", "K", "K", "K", "K", "K", "K", "K", "K"], "cell": [[5.524, 0.0, 0.0], [0.0, 5.524, 0.0], [-0.041753, 0.101923, 47.072866]], "positions": [[1.12071, 1.792403, 46.709917], [1.14728, 1.728512, 7.330472], [1.132097, 1.766544, 15.023893], [3.805009, 1.190278, 8.039824], [3.789826, 1.22831, 15.733245], [1.662055, 4.473677, 46.726463], [1.688625, 4.409786, 7.347018], [1.673442, 4.447818, 15.040439], [4.346354, 3.871552, 8.05637], [4.331171, 3.909584, 15.749791], [0.482827, 0.153658, 1.998837], [0.467644, 0.19169, 9.692258], [0.452461, 0.229722, 17.385679], [2.29959, 2.892569, 1.941216], [2.284407, 2.930601, 9.634637], [2.269224, 2.968633, 17.328058], [1.188483, 1.590489, 4.184029], [1.1733, 1.628521, 11.87745], [1.158117, 1.666553, 19.570871], [3.951943, 1.215541, 3.522844], [3.93676, 1.253573, 11.216265], [3.921577, 1.291605, 18.909686], [1.556874, 4.346491, 4.170577], [1.541691, 4.384523, 11.863998], [1.526508, 4.422555, 19.557419], [4.320334, 3.971543, 3.509392], [4.305151, 4.009575, 11.202813], [4.289968, 4.047607, 18.896234], [5.025989, 5.408374, 5.694584], [5.010806, 5.446406, 13.388005], [3.209227, 2.669463, 5.752204], [3.194044, 2.707495, 13.445625], [3.178861, 2.745527, 21.139046], [0.0, 0.0, 0.0], [5.508817, 0.038032, 7.693421], [5.493634, 0.076064, 15.386842], [2.746817, 2.800032, 7.693421], [2.731634, 2.838064, 15.386842], [5.516408, 0.019016, 3.84671], [5.501225, 0.057048, 11.540131], [5.486042, 0.09508, 19.233552], [2.754408, 2.781016, 3.84671], [2.739225, 2.819048, 11.540131], [2.724042, 2.85708, 19.233552], [2.800837, 5.290031, 1.978581], [2.785654, 5.328063, 9.672002], [2.770471, 5.366095, 17.365423], [5.477461, 2.561478, 1.996367], [5.462278, 2.59951, 9.689788], [5.447095, 2.637542, 17.383209], [2.707979, 0.272001, 5.714839], [2.692796, 0.310033, 13.40826], [0.031356, 3.000554, 5.697054], [0.016173, 3.038586, 13.390475], [0.00099, 3.076618, 21.083896], [1.266665, 1.557951, 23.146937], [1.266665, 1.557131, 31.121078], [1.266665, 1.556311, 39.095219], [4.028665, 1.412814, 23.153949], [4.028665, 1.411994, 31.12809], [4.028665, 1.411174, 39.102231], [4.070418, 1.308431, 0.003506], [1.411829, 4.319951, 23.146937], [1.411829, 4.319131, 31.121078], [1.411829, 4.318311, 39.095219], [4.173829, 4.174814, 23.153949], [4.173829, 4.173994, 31.12809], [4.173829, 4.173174, 39.102231], [4.215582, 4.070431, 0.003506], [5.487068, 0.104178, 25.143978], [5.487068, 0.103358, 33.118119], [5.487068, 0.102538, 41.09226], [2.715426, 2.866178, 25.143978], [2.715426, 2.865358, 33.118119], [2.715426, 2.864538, 41.09226], [1.411829, 1.412404, 27.141019], [1.411829, 1.411584, 35.11516], [1.411829, 1.410764, 43.089301], [4.173829, 1.557541, 27.134008], [4.173829, 1.556721, 35.108149], [4.173829, 1.555901, 43.08229], [1.266665, 4.174404, 27.141019], [1.266665, 4.173584, 35.11516], [1.266665, 4.172764, 43.089301], [4.028665, 4.319541, 27.134008], [4.028665, 4.318721, 35.108149], [4.028665, 4.317901, 43.08229], [5.477426, 0.104588, 21.156908], [5.477426, 0.103768, 29.131049], [5.477426, 0.102948, 37.10519], [5.477426, 0.102128, 45.079331], [2.725068, 2.865768, 29.131049], [2.725068, 2.864948, 37.10519], [2.725068, 2.864128, 45.079331], [5.482247, 0.104383, 23.150443], [5.482247, 0.103563, 31.124584], [5.482247, 0.102743, 39.098725], [2.720247, 2.866383, 23.150443], [2.720247, 2.865563, 31.124584], [2.720247, 2.864743, 39.098725], [2.762, 2.762, -0.0], [5.482247, 0.103973, 27.137514], [5.482247, 0.103153, 35.111655], [5.482247, 0.102333, 43.085796], [2.720247, 2.865973, 27.137514], [2.720247, 2.865153, 35.111655], [2.720247, 2.864333, 43.085796], [2.720397, 0.104178, 25.143978], [2.720397, 0.103358, 33.118119], [2.720397, 0.102538, 41.09226], [5.482097, 2.866178, 25.143978], [5.482097, 2.865358, 33.118119], [5.482097, 2.864538, 41.09226], [2.720097, 0.104588, 21.156908], [2.720097, 0.103768, 29.131049], [2.720097, 0.102948, 37.10519], [2.720097, 0.102128, 45.079331], [5.482397, 2.865768, 29.131049], [5.482397, 2.864948, 37.10519], [5.482397, 2.864128, 45.079331]]}, "structure_after_relaxing_A": {"symbols": ["O", "O", "O", "O", "O", "O", "O", "O", "O", "O", "O", "O", "O", "O", "O", "O", "O", "O", "O", "O", "O", "O", "O", "O", "O", "O", "O", "O", "O", "O", "O", "O", "O", "Zr", "Zr", "Zr", "Ti", "Ti", "Ti", "Ti", "Ti", "Ti", "Ti", "Ti", "Ca", "Ca", "Ca", "Ca", "Ca", "Ca", "Ca", "Ca", "Ca", "Ca", "Ca", "O", "O", "O", "O", "O", "O", "O", "O", "O", "O", "O", "O", "O", "O", "O", "O", "O", "O", "O", "O", "O", "O", "O", "O", "O", "O", "O", "O", "O", "O", "O", "O", "O", "O", "O", "O", "O", "O", "O", "Sb", "Sb", "Sb", "Sb", "Sb", "Sb", "Sb", "Sb", "Sb", "Sb", "Sb", "Sb", "Sb", "K", "K", "K", "K", "K", "K", "K", "K", "K", "K", "K", "K", "K"], "cell": [[5.524, 0.0, 0.0], [0.0, 5.524, 0.0], [-0.041753, 0.101923, 47.072866]], "positions": [[1.07043, 1.802878, 47.017735], [1.14728, 1.728512, 7.330472], [1.128798, 1.762668, 15.004359], [3.805009, 1.190278, 8.039824], [3.759913, 1.210349, 15.711312], [1.645174, 4.49053, 47.017121], [1.688625, 4.409786, 7.347018], [1.665294, 4.446017, 15.049819], [4.346354, 3.871552, 8.05637], [4.329185, 3.904654, 15.759248], [0.36866, 0.08161, 2.019392], [0.467644, 0.19169, 9.692258], [0.402209, 0.271138, 17.388585], [2.353773, 2.848354, 1.99792], [2.284407, 2.930601, 9.634637], [2.28238, 2.948954, 17.310292], [1.14344, 1.569584, 4.189029], [1.1733, 1.628521, 11.87745], [1.085389, 1.730652, 19.482182], [3.930219, 1.162558, 3.579351], [3.93676, 1.253573, 11.216265], [3.895293, 1.384163, 18.933809], [1.608029, 4.332364, 4.184735], [1.541691, 4.384523, 11.863998], [1.379749, 4.358099, 19.373077], [4.332008, 3.905425, 3.564956], [4.305151, 4.009575, 11.202813], [4.215481, 4.138941, 18.994184], [5.017216, 5.368421, 5.710506], [5.010806, 5.446406, 13.388005], [3.217858, 2.650034, 5.77357], [3.194044, 2.707495, 13.445625], [2.999918, 2.877901, 21.199161], [0.010435, -0.012666, -0.05022], [5.508817, 0.038032, 7.693421], [5.485629, 0.08767, 15.390818], [2.746817, 2.800032, 7.693421], [2.734069, 2.834077, 15.369685], [5.484845, 0.119327, 3.867359], [5.501225, 0.057048, 11.540131], [5.521342, 0.016752, 19.238223], [2.805248, 2.879237, 3.910496], [2.739225, 2.819048, 11.540131], [2.641397, 2.743498, 19.180729], [2.728377, 5.356212, 2.022648], [2.785654, 5.328063, 9.672002], [2.758047, 5.35338, 17.379827], [5.517278, 2.590726, 2.00905], [5.462278, 2.59951, 9.689788], [5.428512, 2.668216, 17.450935], [2.708301, 0.292428, 5.732041], [2.692796, 0.310033, 13.40826], [0.046558, 3.032058, 5.710931], [0.016173, 3.038586, 13.390475], [-0.098119, 3.000037, 21.063432], [1.125651, 1.708591, 22.939811], [1.266665, 1.557131, 31.121078], [1.2678, 1.556688, 39.069859], [3.937203, 1.319931, 23.256323], [4.028665, 1.411994, 31.12809], [4.032592, 1.415847, 39.099505], [3.840747, 1.180809, 0.328601], [1.479607, 4.38593, 23.04842], [1.411829, 4.319131, 31.121078], [1.410021, 4.320307, 39.069156], [4.310428, 4.050415, 23.211991], [4.173829, 4.173994, 31.12809], [4.17232, 4.17927, 39.09883], [4.317371, 3.863802, 0.329331], [5.579457, 0.118195, 25.145889], [5.487068, 0.103358, 33.118119], [5.522119, 0.105757, 41.064121], [2.638783, 2.852699, 25.139854], [2.715426, 2.865358, 33.118119], [2.681568, 2.870053, 41.065051], [1.393768, 1.429686, 27.179673], [1.411829, 1.411584, 35.11516], [1.360753, 1.479429, 43.091778], [4.150374, 1.522584, 27.107625], [4.173829, 1.556721, 35.108149], [4.120464, 1.51689, 42.995334], [1.296242, 4.193625, 27.171539], [1.266665, 4.173584, 35.11516], [1.330217, 4.2338, 43.094227], [4.06315, 4.285119, 27.095872], [4.028665, 4.318721, 35.108149], [4.076831, 4.270154, 42.999206], [5.320291, 0.02929, 21.217031], [5.460429, 0.098463, 29.13108], [5.477426, 0.102948, 37.10519], [5.390928, 0.102515, 44.98397], [2.747425, 2.866002, 29.129233], [2.725068, 2.864948, 37.10519], [2.835012, 2.855649, 45.072261], [5.475002, 0.115044, 23.158471], [5.482247, 0.103563, 31.124584], [5.484604, 0.105442, 39.08283], [2.737994, 2.868149, 23.139124], [2.720247, 2.865563, 31.124584], [2.71855, 2.867568, 39.090947], [2.727257, 2.755241, 0.013863], [5.491746, 0.099169, 27.14319], [5.482247, 0.103153, 35.111655], [5.478054, 0.110922, 43.033342], [2.721107, 2.858492, 27.137626], [2.720247, 2.865153, 35.111655], [2.727928, 2.872135, 43.057324], [2.729081, 0.07656, 25.17568], [2.720397, 0.103358, 33.118119], [2.720754, 0.107759, 41.070166], [5.488896, 2.85164, 25.172726], [5.482097, 2.865358, 33.118119], [5.483585, 2.870104, 41.069854], [2.716311, 0.139616, 21.10415], [2.724179, 0.098378, 29.132124], [2.720097, 0.102948, 37.10519], [2.71577, 0.13355, 44.992786], [5.48422, 2.861443, 29.131517], [5.482397, 2.864948, 37.10519], [5.487331, 2.894926, 44.986562]]}}, "run_times": ["r²SCAN relaxation of a strained layer in the DFT code, 4 runs (20 atoms): 24 to 76 s each on 16 vCPUs (AMD EPYC).", "r²SCAN bands and permittivity of a strained layer in the DFT code, 2 runs (20 atoms): 67 to 82 s each on 16 vCPUs (AMD EPYC).", "r²SCAN, HSE06, dielectric-dependent hybrid and spin–orbit levels of a strained layer in the DFT code, 2 runs (20 atoms): 138 to 241 s each on 16 vCPUs (AMD EPYC, Intel Xeon).", "r²SCAN relaxation of the superlattice (120 atoms): 282 s on 16 vCPUs (AMD EPYC)."]}